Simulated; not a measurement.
{"step": "Rh(acac)(CO)2* + O* → Rh(CH3C(O)CHC(CH2)O)(CO)2* + OH*", "covered_by": "O*, 14 in the cell, or 7.9 a nm²", "abbreviations": {"acac": "acetylacetonate, C5H7O2"}, "face": "Rh(211)", "about": "Part of a network of reactions for the thermal atomic layer deposition of Rh on itself. The slab was cut from the crystal at rev-vdW-DF2's lattice (a = 3.811 Å), and is 8.4 Å thick, with its lowest 50% of atoms held. It has (111) terraces three atoms wide, between (100) steps. In rev-vdW-DF2's tests of this slab with Cl, CO and an adatom, a finer k-mesh than the energies' moved an energy of adsorption by up to 0.02 eV (1.3%), a wider cell (where the site was the same) by 0.006 eV (0.4%), and more held layers by 0.03 eV (1.7%), where the percentages are of those energies' mean size. The clean slab has no moment in rev-vdW-DF2, but r²SCAN+rVV10 has a magnetic state that is 2 meV an atom lower, which isn't used.", "method": "Plane-wave PAW DFT in our DFT code. rev-vdW-DF2 made the structures and vibrations, from starts that learned potentials proposed, and r²SCAN+rVV10, optB88-vdW and RPBE are single points on those structures. optB88-vdW is close kin to rev-vdW-DF2, so their agreement shows little. RPBE has no dispersion, so it binds large fragments too weakly, to the slab and to each other. A star marks what is adsorbed. Energies are electronic, with no zero-point energy unless they say so. PET-MAD ran with D3 dispersion. The slab is Rh120, with its lowest 60 atoms held, in a cell of 1.78 nm² by 27.5 Å, with a dipole correction. Its k-mesh is 2×2 shifted for structures and 2×2 shifted for energies, which are extrapolated from a Gaussian smearing of 0.2 eV. Each energy had a search for lower electronic states. rev-vdW-DF2's also tested for a magnet, and the other methods have spin only where it found one. In a bond or a structure the slab's atoms are marked (s) and the layer's (l), and z is from the slab's highest atom under the layer alone. Atoms count as bonded within 1.22 times the sum of their covalent radii plus 0.1 Å, and hollows of different stacking aren't told apart. Wavenumbers are with the slab held still, so by the reduced mass the stretch of a bond to one of its atoms is too low, by up to about half where that atom is much the lighter. The layer is held still too, so the stretch of a heavy atom's bond to one of its light atoms can be several times too low. The layer's copies are spectators, and whatever the equation names is added to them. Every structure has that same count, which stay whole on the slab but are arranged anew, and its energy is taken against the layer alone, as its own search arranged it, which needn't be the lowest way. What is added can squeeze the spectators into the rest of a small cell, which can cost more than on a wide face at this coverage. Only a metal atom that is added, bare or in a complex, may bond to spectators, and not if one of its ligands is their like. Any other bond to one counts as another species, and so as another step. Whether such a layer would form, or last at a process's temperature, isn't tested here. Each reactant and product is at its lowest found, in a cell of its own with the whole layer. But Rh(acac)(CO)2* was sought by landing the free molecule, so a lower form may lie behind a barrier. A path may pass through such a form, and the values still count from the given one.", "the_layer_alone_in_rev-vdW-DF2": {"copies_by_their_bonds": {"O to 3 Rh": 13, "O to 2 Rh": 1}}, "search": "The learned potential PET-MAD began 18 scans and 40 guesses with the bonds half made, tried tops in 112 further arrangements of the spectators, and refined the lowest. DFT tried 2 of its lowest paths, and a lower one may exist. Moves between sites, of the spectators too, are taken to be faster than the step.", "known_errors": ["Against 15 barriers of small molecules on Ru, Rh, Ir and NiAl, derived from measurements (three are those of functionals that match molecular beams, one of them RPBE), the mean absolute error was 0.41 eV (46% of the mean size) in rev-vdW-DF2, 0.50 (55%) in r²SCAN+rVV10, 0.35 (39%) in optB88-vdW and 0.16 (18%) in RPBE. On average rev-vdW-DF2 put the 7 from the gas 0.56 eV (77%) too low, the 5 splittings on the surface 0.29 eV (31%) too low and the 3 recombinations 0.28 eV (22%) too high. In rev-vdW-DF2, 29 differences between them of over 0.2 eV (0.87 on average) were 58% off, and 86% had the right sign. So rev-vdW-DF2 missed our pass mark (0.2 eV and 25%, with differences under 50% off and 85% right in sign). RPBE met it. Trends between faces are barely tested. No measured case had a halogen, a precursor or a large ligand, or was on Mo or a silicide.", "In all 26 whole reactions that were checked against tabulated enthalpies (of metal halides, carbonyls and RuO₄), all four methods put the way from the gaseous precursor to the film too far uphill, by a mean 1.6 to 1.9 eV a molecule (47% to 57% of the mean size). Their spread doesn't show this error, and how it's shared among the steps is unknown.", "That check is of clean faces. Among spectators only two values were checked, water's binding among O on Ru and CO's barrier to burning among O on Rh (with 0.44 of a layer, against the measured 0.5), and the mean absolute error was 0.18 eV (20% of the mean size) in rev-vdW-DF2, 0.33 (37%) in r²SCAN+rVV10, 0.18 (21%) in optB88-vdW and 0.27 (30%) in RPBE. These are too few for a pass.", "A lower arrangement may exist. A fragment that is no step's reactant has seldom had such a start.", "Of 161 random states and tops on covered faces, a search twice as long from another seed found one lower by over 0.1 eV for 29 (18%), by 1.12 eV at most, and only a higher one for 25. It found one for 1 of the 2 that had none.", "In 14 random cases with no spin in the narrower cells, VASP's r²SCAN+rVV10 gave the saddles' heights over their two ends within 0.008 eV of this program's on average (1.0% of their mean size), and 0.04 eV at worst."], "outcome": "The top is a saddle that was converged on DFT's forces, with a negative curvature along its mode. DFT relaxations from its two sides gave the structures before and after it. Those could stop at 0.05 eV/Å, so either may be a shelf and no true minimum.", "top_above_the_reactants_eV": {"covered": {"rev-vdW-DF2": 1.41, "r²SCAN+rVV10": 1.06, "optB88-vdW": 1.8, "RPBE": 2.9, "range": "1.84 eV, 103% of their mean size (0.74 eV without RPBE)"}, "clean": {"rev-vdW-DF2": 1.36, "r²SCAN+rVV10": 1.34, "optB88-vdW": 1.42, "RPBE": 1.6}}, "rise_of_the_top_from_the_clean_face_eV": {"rev-vdW-DF2": 3.49, "r²SCAN+rVV10": 3.29, "optB88-vdW": 3.43, "RPBE": 4.36, "range": "1.07 eV, 29% of their mean size (0.20 eV without RPBE)", "signs": "agree"}, "rates": {"about": "By transition-state theory, at kT/h over the highest in free energy of the top and the two sides, with no tunnelling, diffusion or count of equivalent paths. Where two fragments meet, a constant is per site, and is to be multiplied by both coverages. The adsorbate's atoms vibrate harmonically on a rigid slab, with imaginary modes and those under 50 cm⁻¹ raised to that, which understates the entropy of what is loosely bound. They leave out the layer's own vibrations and the entropy of its arrangements. The products apart have no energy here, so no rise to them is counted.", "°C": [200, 300, 400], "forward": {"rev-vdW-DF2_zero_point_change_to_the_top_eV": -0.22, "rev-vdW-DF2_prefactor_over_the_top_at_300_°C_per_s": "4.3e+11", "log10_rate_constant_per_s": {"rev-vdW-DF2": [-1.0, 1.2, 2.8], "r²SCAN+rVV10": [2.7, 4.3, 5.4], "optB88-vdW": [-5.2, -2.3, -0.1], "RPBE": [-17.0, -11.9, -8.4], "range": [19.7, 16.2, 13.8], "range_without_RPBE": [7.9, 6.6, 5.5]}}}, "in_rev-vdW-DF2": {"apart": {"Rh(acac)(CO)2*": "Rh to 1 Rh; C to 1 Rh", "O*": "O to 3 Rh"}, "along_the_path": {"before": {"eV_against_the_top_on_the_structures_mesh": -0.44, "parting_C11–H14_Å": 1.09, "forming_H14–O20_Å": 2.39, "bonded": "Rh to 4 Rh; C to 1 Rh (×3); O to 2 Rh"}, "top": {"eV_against_the_top_on_the_structures_mesh": 0.0, "parting_C11–H14_Å": 1.34, "forming_H14–O20_Å": 1.27, "bonded": "Rh to 4 Rh; C to 1 Rh (×3); O to 1 Rh; O to 2 Rh"}, "after": {"eV_against_the_top_on_the_structures_mesh": -0.68, "parting_C11–H14_Å": 2.08, "forming_H14–O20_Å": 0.97, "bonded": "Rh to 4 Rh; C to 1 Rh (×4); O to 1 Rh; O to 2 Rh"}}, "at_the_top": {"bonds_to_the_slab_Å": {"Rh1–Rh(s)": [2.67, 2.73, 2.75, 2.92], "C8–Rh(s)": [2.23], "O15–Rh(s)": [2.2], "C16–Rh(s)": [2.04], "C18–Rh(s)": [2.03], "O20–Rh(s)": [1.97, 2.0]}, "own_bonds_Å": {"C2–C6": 1.5, "Rh1–O7": 2.17, "C6–O7": 1.25, "C6–C8": 1.48, "C8–C10": 1.45, "C10–C11": 1.44, "C11–H14": 1.34, "Rh1–O15": 2.21, "C10–O15": 1.3, "Rh1–C16": 1.96, "C16–O17": 1.18, "Rh1–C18": 2.01, "C18–O19": 1.17}, "bader_charge_e": -0.78, "bader_charges_e": {"Rh1": 0.58, "C2": 0.01, "C6": 0.87, "O7": -1.07, "C8": -0.1, "C10": 0.71, "C11": -0.21, "O15": -1.08, "C16": 0.87, "O17": -1.06, "C18": 0.88, "O19": -1.07, "O20": -0.82}, "work_function_eV": {"the_layer_alone": 5.82, "with_it": 5.38}, "wavenumbers_cm-1": "1284i 61 66 81 94 100 105 117 128 148 172 180 205 214 230 237 251 279 305 363 383 387 399 405 426 435 477 509 525 549 569 615 646 683 845 925 927 945 982 989 1009 1157 1209 1249 1319 1336 1344 1394 1407 1422 1431 1532 1813 1837 2942 2944 3010 3014 3021 3067", "to_the_nearest_spectators_Å": ["O15–O(l) 2.59", "C6–O(l) 2.71", "O20–O(l) 2.79"], "structure_Å": "Rh1 0.00 0.00 0.88; C2 -3.03 1.65 3.67; H3 -2.67 2.10 4.61; H4 -3.86 2.26 3.29; H5 -3.36 0.62 3.87; C6 -1.91 1.63 2.68; O7 -1.22 0.58 2.58; C8 -1.65 2.88 1.93; H9 -2.12 3.74 2.43; C10 -0.31 3.14 1.44; C11 0.21 4.48 1.52; H12 1.29 4.55 1.36; H13 -0.08 5.02 2.44; H14 -0.62 5.25 0.80; O15 0.39 2.17 0.93; C16 -0.20 -1.89 1.34; O17 0.21 -2.62 2.16; C18 1.96 -0.22 1.23; O19 2.63 -0.31 2.20; O20 -1.46 6.06 0.32; Rh(s) -0.26 0.72 -1.76; Rh(s) 2.15 -0.19 -0.78; Rh(s) -2.38 0.36 -0.28; Rh(s) -1.63 -2.22 -0.06; Rh(s) -2.77 2.97 0.00; Rh(s) 1.57 2.42 -0.91; Rh(s) -1.25 5.98 -1.67; Rh(s) -3.33 5.63 -0.14; O(l) 2.94 2.45 0.60; O(l) -3.74 1.39 0.70; O(l) -0.87 8.76 -0.08"}}, "notes": ["Rh(acac)(CO)2* is bound differently on the clean face (Rh to 5 Rh; C to 1 Rh (×4); O to 1 Rh), so the two faces' values are of unlike states.", "Some of the clean face's values are from a cell of another width.", "The two faces' tops are bound in unlike ways, so their difference includes a change of path."], "doubts": ["Some of these results are doubtful; see the notes after them."], "notes_on_the_results": {"doubts": ["Rh(acac)(CO)2*, with the layer, moves an atom of the slab by about 0.8 Å, so it doesn't simply lie on the face as that was cut.", "In rev-vdW-DF2 1 of 4 starts of Rh(acac)(CO)2* on the clean face didn't stay as they were. The lowest of those became Rh(CO)2* + acac*, 0.12 eV above the given state, which may be short-lived."]}, "run_times": ["a search for a fragment's layers with the learned potential PET-MAD (160 atoms): 5,590 s on 16 vCPUs (Intel Xeon).", "anneals by molecular dynamics, and relaxations with a learned potential, and not DFT (134 atoms): 45 s on one shared H100.", "relaxations with a learned potential, and not DFT (134 atoms): 1 s on one shared H100.", "rev-vdW-DF2 relaxation of a slab in our DFT code, 5 runs (134 atoms): 206 to 1,100 s each on 16 vCPUs (AMD EPYC, Intel Xeon).", "rev-vdW-DF2 single point on a slab in our DFT code, with a search for lower electronic states, 4 runs (134 to 154 atoms): 84 to 685 s each on 16 vCPUs (AMD EPYC).", "a search for a fragment's poses with the learned potential PET-MAD (139 atoms): 3,002 s on 16 vCPUs (Intel Xeon).", "a search for a step's saddles with the learned potential PET-MAD, 2 runs (140 to 154 atoms): 1,211 to 1,703 s each on 16 vCPUs (AMD EPYC).", "a search for a fragment's poses among spectators with the learned potential PET-MAD (153 atoms): 3,006 s on 16 vCPUs (Intel Xeon).", "rev-vdW-DF2 search for a saddle and its ends in our DFT code, with the learned potential PET-MAD choosing the steps (154 atoms): 2,845 s on 16 vCPUs (AMD EPYC).", "r²SCAN+rVV10 single point on a slab in our DFT code, with a search for lower electronic states, 2 runs (134 to 154 atoms): 391 to 945 s each on 16 vCPUs (AMD EPYC, Intel Xeon).", "optB88-vdW single point on a slab in our DFT code, with a search for lower electronic states, 2 runs (134 to 154 atoms): 98 to 179 s each on 16 vCPUs (AMD EPYC, Intel Xeon).", "RPBE single point on a slab in our DFT code, with a search for lower electronic states, 2 runs (134 to 154 atoms): 69 to 127 s each on 16 vCPUs (AMD EPYC, Intel Xeon).", "rev-vdW-DF2 force constants of an adsorbate by finite differences in our DFT code, 4 runs (154 atoms): 2,196 to 3,779 s each on 16 vCPUs (AMD EPYC, Intel Xeon)."]}